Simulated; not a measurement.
{"formula": "SrGaUO5", "space_group": "C2/c", "property": "orbital make-up of the electronic states", "method": {"name": "r²SCAN+U (U = 1 eV on uranium), with Löwdin's projections of the states", "program": "dft", "known_error": "We haven't tested it with a U on an f shell, and without a U another choice of orbitals often changes a share by 10 to 60% of itself, and typically moves a centre by 0.1 eV, or by 0.3 for an early metal's d and 0.7 for a metal's p."}, "notes": ["The DFT code projects the states on free atoms' orbitals, made orthogonal by Löwdin's method, and our own script averages over energy, so counts and shares are approximate.", "A shell's centre is the mean energy of the middle 80% of its filled states, over all its element's atoms, and its marks are the means around their 10% and 90% points. Its count includes its share of the bonds, so a formally empty shell has one too.", "What a shell has below the lowest energy that is counted, as in the 2s bands of N, O and F, is left out, so its count can be short.", "Energies are from the valence-band top, and states are counted down to −12 eV, or −17 for Ga 4s. A shell may have gaps between its marks, so its centre is a mean and needn't be a level. Weight in a distant band can pull a mark far out, and the centre too.", "The U lowers the filled states of the shell that it acts on and raises the empty ones, so these figures depend on its size.", "In reality the 5f states of U are much changed by spin–orbit coupling and by correlation, which are left out, so their figures are only a rough guide.", "The shares of the highest filled and the lowest empty state are means over any states that are degenerate with them. Those within 0.3 eV can differ, since a flatter band nearby can outweigh that state.", "The rest of the states lies in shells that aren't named, such as most elements' outer s, or in no orbital, as between the atoms. Most metals' empty p shells aren't projected on, so their neighbours' counts and shares take in part of that weight.", "The empty d shell of Sr is projected on for the shares, and not for the counts.", "The d shells of Sr and U are wide enough to take in part of the neighbours' states, so their weight in the filled states can be too high.", "The remaining notes are on the crystal's structure and ground state.", "The ground state's moments on uranium are the spins alone, without the orbital moments that spin–orbit coupling brings. The real moments on uranium, and their order, may be quite different, or they may vanish.", "In our tests on UO₂, CeO₂ and CeF₃, the gap in r²SCAN+U was about 1 to 3 eV too narrow (against the measured gaps in Chen and Kaltsoyannis, J. Phys. Chem. C 126, 11426, 2022; Lukens et al., Chemical Science, 2023; and Itoh et al., Journal of Luminescence, 2009).", "With spin–orbit coupling a gap in r²SCAN+U is usually too narrow, so it needn't be nearer the real one than the gap without.", "r²SCAN+U can choose the wrong magnetic order, or give one to a crystal that really has none."], "caution": "The crystal's structure or ground state is in some doubt; see the notes after the results.", "structure": {"cell": {"a": 7.099, "b": 9.62, "c": 7.845, "beta": 113.23}, "sites": [["Sr", "4e", 0, 0.3367, 0.25], ["Ga", "4e", 0, 0.6837, 0.25], ["U", "4a", 0, 0, 0], ["O", "4e", 0, 0.0825, 0.25], ["O", "8f", 0.1067, 0.206, 0.6166], ["O", "8f", 0.185, 0.4403, 0.912]], "relaxed_in": "r²SCAN+U (U = 1 eV on uranium)", "starting_structure": "a calculated one from the Alexandria database"}, "values": {"filled_shells": {"Ga 4s": {"electrons_per_atom": 0.5, "centre_eV": -6.64, "lower_mark_eV": -13.7, "upper_mark_eV": -5.1}, "Ga 4p": {"electrons_per_atom": 0.8, "centre_eV": -4.02, "lower_mark_eV": -4.7, "upper_mark_eV": -2.6}, "U 6d": {"electrons_per_atom": 1.6, "centre_eV": -3.95, "lower_mark_eV": -5.3, "upper_mark_eV": -2.7}, "U 5f": {"electrons_per_atom": 2.5, "centre_eV": -1.57, "lower_mark_eV": -3.7, "upper_mark_eV": 0.0}, "O 2p": {"electrons_per_atom": 4.8, "centre_eV": -2.92, "lower_mark_eV": -4.8, "upper_mark_eV": -1.7}}, "shares_within_0.3_eV_of_the_valence_band_top_percent": {"U 5f": 99, "O 2p": 1}, "shares_within_0.3_eV_of_the_conduction_band_bottom_percent": {"U 5f": 89, "O 2p": 5, "Ga 4s": 1, "Sr 4d": 1, "U 6d": 1, "the rest": 3}, "shares_of_the_highest_filled_state_percent": {"U 5f": 98, "O 2p": 1}, "shares_of_the_lowest_empty_state_percent": {"U 5f": 91, "O 2p": 3, "Ga 4s": 2, "Sr 4d": 1, "the rest": 3}}, "ground_state": {"method": "r²SCAN+U", "program": "dft", "energy_above_hull_meV_per_atom": 20, "magnetic_order": "antiferromagnetic"}, "notes_on_the_results": {"notes": ["The remaining notes are on the crystal's structure and ground state.", "The electrons with a U may settle in several states, and this is the lowest that a search found in this cell."]}, "run_times": {"this_property": ["r²SCAN+U single point with density of states, 2 runs (16 atoms, 100 k-points, 968-point k-mesh for the density of states, spin-polarised): 2.8 to 2.9 min each on 16 vCPUs.", "Of these, the runs added for the analysis of the shells (methods run: r²SCAN+U) used 47 vCPU-minutes.", "Of these, the runs added for the analysis of the band edges (methods run: r²SCAN+U) used 45 vCPU-minutes.", "A calculation may also rest on runs that weren't added for it."]}}